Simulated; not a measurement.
{"formula": "HfTi6In5", "space_group": "Immm", "property": "electric field gradients and quadrupole couplings", "method": {"name": "r²SCAN", "program": "dft", "known_error": "In our tests on 74 crystals, none a known magnet or with a U, 83 quadrupole couplings lay typically 10% from the measured ones, but small ones can be far off, and in four salts with nearly degenerate d orbitals Fe's Mössbauer splittings were mostly 1.6 to 3 times too large."}, "notes": ["The gradients are for atoms at rest. Vzz is the tensor's principal value of largest size. A coupling is the size of eQVzz/h, for the isotope's tabulated quadrupole moment Q (Stone, IAEA, INDC(NDS)-0833, 2021). A site's number counts its element's sites in the structure's order.", "Spin–orbit coupling is left out, which can move the gradients at and beside Hf and In. In our tests it moved some heavy elements' by next to nothing, and Bi's in Bi₂Se₃ by over half.", "The remaining notes are on the crystal's structure and ground state.", "r²SCAN can give a metal moments that are too large, or that the real one lacks, and can choose the wrong order."], "caution": "Some of these results are doubtful; see the notes after them.", "structure": {"cell": {"a": 4.226, "b": 8.6, "c": 12.84}, "sites": [["Hf", "2a", 0, 0, 0], ["Ti", "4h", 0, 0.2526, 0.5], ["Ti", "8l", 0, 0.2493, 0.1669], ["In", "2d", 0.5, 0, 0.5], ["In", "4i", 0, 0, 0.332], ["In", "4j", 0.5, 0, 0.1641]], "relaxed_in": "r²SCAN", "starting_structure": "a calculated one from the Alexandria database"}, "values": {"sites": {"Hf": {"Vzz_1e21_V_per_m2": -19.4, "asymmetry": 0.57, "isotope": "177Hf", "quadrupole_coupling_size_MHz": 1584, "highest_NQR_line_MHz": 328}, "Ti1": {"Vzz_1e21_V_per_m2": -3.18, "asymmetry": 0.15, "isotope": "49Ti", "quadrupole_coupling_size_MHz": 19.0, "highest_NQR_line_MHz": 4.06}, "Ti2": {"Vzz_1e21_V_per_m2": -2.5, "asymmetry": 0.68, "isotope": "49Ti", "quadrupole_coupling_size_MHz": 14.9, "highest_NQR_line_MHz": 3.04}, "In1": {"Vzz_1e21_V_per_m2": -9.42, "asymmetry": 0.25, "Vzz_axis": "along b", "isotope": "115In", "quadrupole_coupling_size_MHz": 176, "highest_NQR_line_MHz": 29.1}, "In2": {"Vzz_1e21_V_per_m2": -15.7, "asymmetry": 0.32, "Vzz_axis": "along b", "isotope": "115In", "quadrupole_coupling_size_MHz": 294, "highest_NQR_line_MHz": 48.6}, "In3": {"Vzz_1e21_V_per_m2": -5.24, "asymmetry": 0.04, "Vzz_axis": "along b", "isotope": "115In", "quadrupole_coupling_size_MHz": 97.8, "highest_NQR_line_MHz": 16.3}}}, "ground_state": {"method": "r²SCAN", "program": "dft", "energy_above_hull_meV_per_atom": 35, "magnetic_order": "antiferromagnetic", "kind_of_order_is_decided_in_this_method": false}, "notes_on_the_results": {"notes": ["By Löwdin's projections, In1's p orbital along the axis of Vzz holds 1.02 electrons, and the two across it 0.77 each on average; In2's p orbital along the axis of Vzz holds 1.06 electrons, and the two across it 0.75 each on average; In3's p orbital along the axis of Vzz holds 1.00 electrons, and the two across it 0.86 each on average. These counts move charge from anions to cations, so they compare only between sites with like neighbours, and to about 0.03 electron. In our tests such counts followed large changes of a gradient, but not always those of about 10%.", "At Hf, Ti1 and Ti2, a coarser mesh of k-points may change the gradient by up to a quarter, or by 0.04 × 10²¹ V/m² where it is small.", "The gradients are those of the magnetic state, whose order, uneven filling of the orbitals or slight distortion can give a site a gradient or an asymmetry that the structure's symmetry forbids. Where it makes a site's atoms differ, the largest is given. Vzz runs from −15.7 to −15.0 at In2, from −5.24 to −4.50 at In3 and from −2.50 to −2.33 at Ti2. An NQR line leaves out the hyperfine field of that order, which would split it.", "The remaining notes are on the crystal's structure and ground state.", "The magnetic order is undecided, since the lowest states are too close to rank with confidence.", "In its magnetic order, a distortion shifts atoms by up to 0.02 Å, which is averaged out in the structure that is given."]}, "run_times": {"this_property": ["r²SCAN single point with electric field gradients, 2 runs (12 atoms, spin-polarised): 2.3 min (400 k-points) and 4.8 min (864 k-points) on 16 vCPUs (AMD EPYC).", "r²SCAN single point (12 atoms, 400 k-points, spin-polarised): 3.5 min on 16 vCPUs (AMD EPYC).", "Together these used 2.8 vCPU-hours."]}}